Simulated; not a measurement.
{"formula": "Rb5NbO4F2", "space_group": "Amm2", "property": "spin–orbit splittings at the band edges", "method": {"name": "r²SCAN with spin–orbit coupling", "program": "dft", "known_error": "In our tests on 11 semiconductors with no atom heavier than tellurium, r²SCAN's split-off energies were typically 5% under the measured ones (in Carrier and Wei, arXiv:cond-mat/0403409), while its gaps are usually too narrow, and its spin splittings have had only one test against measurement (Sakano et al., arXiv:1205.3005)."}, "notes": ["The bands, and so the gap, were made self-consistent with spin–orbit coupling, with no atom moved.", "The remaining notes are on the crystal's structure and ground state.", "In a wide-gap oxide of Ti, V, Nb, Ta, Mo or W, the gap in r²SCAN is typically 0 to 15% below the measured edge of absorption, by our tests."], "values": {"r²SCAN_gap_without_the_coupling_eV": 4.25, "r²SCAN_gap_with_the_coupling_eV": 4.24, "valence_top_at": "Γ", "conduction_bottom_at": "Γ", "valence_spin_splitting_meV": 1, "valence_spin_splitting_coefficient_α_eV_Å": "under 0.05", "conduction_spin_splitting_meV": 0, "conduction_spin_splitting_coefficient_α_eV_Å": "under 0.05"}, "structure": {"cell": {"a": 8.071, "b": 10.308, "c": 6.561}, "sites": [["Rb", "2a", 0, 0, 0], ["Rb", "8f", 0.2604, 0.1835, 0.4862], ["Nb", "2b", 0.5, 0, -0.0072], ["O", "4c", 0.3129, 0, 0.1578], ["O", "4e", 0.5, 0.1456, 0.8258], ["F", "4d", 0, 0.2148, 0.7504]], "relaxed_in": "r²SCAN", "starting_structure": "a calculated one from the Alexandria database"}, "ground_state": {"method": "r²SCAN", "program": "dft", "energy_above_hull_meV_per_atom": 18, "magnetic_order": "none"}, "notes_on_the_results": {"notes": ["Without the coupling, the valence edge at Γ has three levels within 104 meV. With it, the second pair of levels there lies 82 meV lower than the first, and the third 106 meV lower. The closest fit to one threefold level has a split-off energy of 14 meV. That doesn't count as a value, since unrelated levels can fit so small an energy by chance.", "Without the coupling, the conduction edge isn't a threefold level that lies clear of the other bands, so it gets no split-off energy.", "Spins at the valence edge: the band's two branches lie 1.1 meV apart. The edge lies 0.057 Å⁻¹ from Γ, where time reversal makes them meet, and under 1 meV higher than the band there. Near Γ they have no splitting that is linear in k, or one with a coefficient under 0.05 eV Å. The fit gives about 0.010, which is too small to be resolved here.", "Spins at the conduction edge: the band's two branches lie within 1 meV of each other. Near Γ they have no splitting that is linear in k, or one with a coefficient under 0.05 eV Å. The fit gives about 0.007, which is too small to be resolved here."]}, "run_times": {"this_property": ["r²SCAN+SOC single point with band energies (12 atoms, 45 k-points, with a search for the band edges over many further k-points): 45 s on 16 vCPUs (Intel Xeon)."]}}